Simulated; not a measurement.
{"formula": "GaAl3N4", "space_group": "P-43m", "property": "surface energy and band edges", "of": {"face": "(2 1 0)", "terminations": ["Ga (out of GaAl), with half a plane of N at 0.50 Å, half a plane of Al at 0.98 Å and 2 N at 1.49 Å beneath it as cut", "half a plane of Al, with half a plane of N at 0.53 Å, Al (out of GaAl) at 0.98 Å and 2 N at 1.47 Å beneath it as cut"]}, "method": {"name": "r²SCAN on a slab, with HSE06 for the band edges that are marked so", "program": "dft", "known_error": "In our tests on ten faces, ionisation energies were on average 0.4 eV off in HSE06 and 0.8 in r²SCAN, and up to 1.1 and 1.7 too low (MgO), and seven faces' affinities 0.3 and 0.4 eV off on average, and up to 0.9 and 1.2; the surface energy is untested."}, "notes": ["The band edges are the crystal's own, and leave out the face's states in the gap, which either side may hold.", "The cut isn't flat, but goes round some atoms.", "The cut breaks 11.5 Al–N (1.89 Å) and 6.9 Ga–N (1.95 Å) bonds per nm², for the two new faces together.", "The slab's two sides differ, so its energy and stress are their means, and any pair of numbers is in the order of the terminations.", "The slab is bare and stoichiometric. A learned potential (PET-OMat) chose its cut and starting positions, from which r²SCAN relaxed it, with its middle held. A reconstruction may have been missed.", "The remaining notes are on the crystal's structure and ground state.", "The gap in r²SCAN is typically 20 to 30% too narrow, by our tests."], "caution": "Some of these results are doubtful; see the notes after them.", "structure": {"cell": {"a": 4.401}, "sites": [["Ga", "1a", 0, 0, 0], ["Al", "3c", 0, 0.5, 0.5], ["N", "4e", 0.2555, 0.2555, 0.2555]], "relaxed_in": "r²SCAN", "starting_structure": "a calculated one from the Open Quantum Materials Database", "slab": {"atoms": 72, "thickness_A": 17.7, "surface_cell": {"a": 4.4, "b": 9.84, "gamma": 90.0}}}, "values": {"mean_surface_energy_J_per_m2": 3.31, "ionisation_energy_eV": [5.39, 5.04], "electron_affinity_eV": [1.39, 1.04], "ionisation_energy_hse06_eV": [5.74, 5.44], "electron_affinity_hse06_eV": [1.11, 0.81], "filled_surface_states_above_valence_top_eV": 0.84, "empty_surface_states_below_conduction_bottom_eV": 2.01, "mean_tensile_surface_stress_averaged_over_directions_N_per_m": -1.2, "outer_atoms_move_out_from_slab_middle_A": [{"Ga": -0.43}, {"Al": -0.47}]}, "ground_state": {"method": "r²SCAN", "program": "dft", "energy_above_hull_meV_per_atom": 20, "magnetic_order": "none"}, "notes_on_the_results": {"notes": ["The slab has a gap of at most 1.2 eV, because its faces have states of their own or charge passes between them. Moments or a larger reconstruction could widen the gap and lower the energy.", "The remaining notes are on the crystal's structure and ground state.", "Another structure of this formula, one from Alexandria in space group Pmn2_1, lies 18 meV per atom below the crystal."]}, "run_times": {"this_property": ["The learned potential PET-OMat, first guess at the structure, which DFT may not use (8 atoms): 12 s on 4 vCPUs (AMD EPYC).", "The learned potential PET-OMat, screening and relaxations of candidate slabs, 4 runs (at most 128 atoms): from 37 s (1 face) to 3.0 min (9 faces) on 16 vCPUs (Intel Xeon), summing to 7.7 min.", "r²SCAN single point, 15 runs (cell with vacuum): from 13 s (48 atoms, 6 k-points) to 3.3 min (88 atoms, 81 k-points) on 16 vCPUs (AMD EPYC), summing to 17 min.", "r²SCAN single point, 9 runs: from 5 s (8 atoms, 160 k-points) to 71 s (8 atoms, 3,645 k-points) on 4 vCPUs (AMD EPYC), summing to 4.0 min.", "r²SCAN relaxation in a fixed cell, 4 runs (cell with vacuum): from 13 s (32 atoms, 12 k-points, 5 steps) to 29 s (48 atoms, 8 k-points, 5 steps) on 16 vCPUs (AMD EPYC), summing to 91 s.", "r²SCAN single point with band energies, 2 runs (bands at 26 k-points, cell with vacuum): 41 s (48 atoms, 20 k-points) and 64 s (72 atoms, 15 k-points) on 16 vCPUs (AMD EPYC).", "r²SCAN single point with band energies, 2 runs (8 atoms, bands at 1 k-point): 4 s (54 k-points) and 5 s (5×5×5 k-mesh) on 4 vCPUs (AMD EPYC).", "HSE06 single point with band energies (8 atoms, 54 k-points, bands at 1 k-point): 7 s on 16 vCPUs (AMD EPYC).", "HSE06 single point, 2 runs (6 k-points, cell with vacuum): 82 s (32 atoms) and 6.8 min (48 atoms) on 16 vCPUs (AMD EPYC).", "Together these used 9.9 vCPU-hours.", "These runs were for 6 cuts of its faces together."]}}